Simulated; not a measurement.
{"material": "amorphous Si₇₉N₁₁C₁₀ at 2.364 g/cm³", "nominal_atomic_percent": {"C": 10.0, "N": 11.0, "Si": 79.0}, "how_its_cells_were_made": "Learned potentials (NEPs) cooled 6 melts of about 100 atoms (starting temperature 3100 to 3500 K) at 6.7 to 120 K/ps, at the stated density. Of several coolings of each, the amorphous one of lowest energy was annealed by the learned potential PET-MAD. The amorphous ones were 1 from NEP89 and 5 from the NEP fitted to PBEsol. VASP, in r²SCAN+rVV10 without spin, then relaxed each glass's atoms at 0 K. Springs hindered gas molecules from forming while it was hot. The density is an input. So fast a quench leaves far more dangling bonds than a real film has, and the composition may really crystallise or unmix.", "cells": 6, "density": {"method": "It's an input.", "g_per_cm3": 2.36}, "pressure": {"method": "The static pressure at that density, in r²SCAN+rVV10 by our DFT code.", "known_error": "It was within 1.5 GPa of VASP's in 19 films. It depends on the quench, and isn't a prediction of a deposited film's stress.", "gpa": -3.7}, "thermal_conductivity": {"method": "Calculated by the harmonic theory of Allen and Feldman, in r²SCAN+rVV10 without spin, by our plane-wave PAW DFT code. That relaxed each cell's atoms again at its volume, to 0.003 eV/Å, and found its force constants by perturbation theory, at 500 eV and the k-point (¼, ¼, ¼). They were interpolated to 4×4×4 wavevectors, with the long-ranged forces of the Born charges. Those forces are left out in cells 1, 2, 3, 5 and 6, where the filled and empty levels at that k-point, which may be a defect's, lie within 0.5 eV, and the levels there are smeared by 0.05 eV. A mode's diffusivity sums its couplings to the others by the heat flux, and we gave that sum's delta function a Gaussian's standard deviation of 1.2 meV, which is four spacings of the lower half of the modes. The modes have Bose–Einstein statistics, and the structure is frozen at every temperature. Anharmonicity, the long free paths of sound waves, any electrons' heat and a film's interfaces are left out.", "known_error": "It failed its check, and can read far too low. For 17 films of silicon nitride, silicon and carbon at room temperature, it gave a median 0.7 of the measured value, and 0.4 to 1.0 for eight in ten. It told them apart no better than one constant does. Hydrogenated silicon came out at a third of the measured value, and a bulk diamond-like carbon at under a tenth. Three carbon films read 0.8 to 1.5 at room temperature, and 0.4 to 0.9 at 100 K.", "numerical_tests": "In tests on ten networks' cells, more k-points moved the value at 300 K by 1% or less, and the Born charges' forces by up to 3%. Twice the atoms raised silicon's by 11%. VASP's force constants, with our own sum, agreed within about 1% in one cell.", "cautions": ["Some of these results are doubtful; see the notes after them."], "at_300_k_w_per_m_k": 0.734, "its_standard_error_over_the_cells": 0.01, "by_cell_at_300_k_w_per_m_k": {"1": 0.692, "2": 0.702, "3": 0.748, "4": 0.735, "5": 0.761, "6": 0.764}, "thermal_diffusivity_at_300_k_mm2_per_s": 0.421, "by_temperature_w_per_m_k": {"100 K": 0.407, "150 K": 0.558, "200 K": 0.647, "250 K": 0.7, "300 K": 0.734, "400 K": 0.771, "500 K": 0.791, "600 K": 0.802}, "notes_on_the_results": {"cautions": ["In every cell, halving or doubling the Gaussian changes the value at 100 K by 11 to 16%."]}}, "minimum_thermal_conductivity": {"method": "Cahill and Pohl's formula, for comparison, with the speeds of sound from Voigt's averages of VASP's r²SCAN+rVV10 elastic constants. For those a learned potential proposed how the ions follow a strain.", "known_error": "For 17 films, the value at 300 K was a median 0.75 of the measured one, and 0.55 to 1.5 for eight in ten. It told them apart no better than one constant does.", "longitudinal_and_transverse_speeds_km_per_s": [7.73, 4.67], "at_300_k_w_per_m_k": 1.1, "at_high_temperature_w_per_m_k": 1.4}, "thermodynamics": {"method": "Our harmonic sums over the same r²SCAN+rVV10 modes of our DFT code, at constant volume.", "known_error": "They weren't checked against measurements. They leave out anharmonicity, expansion, the glass transition and the configurational entropy.", "heat_capacity_j_per_g_k": {"100 K": 0.265, "150 K": 0.437, "200 K": 0.57, "250 K": 0.667, "300 K": 0.738, "400 K": 0.829, "500 K": 0.882, "600 K": 0.914}, "vibrational_entropy_at_300_k_j_per_k_and_mole_of_atoms": 17.2, "zero_point_energy_mev_per_atom": 73.1}, "vibrations": {"method": "Our sums over the same harmonic r²SCAN+rVV10 modes and Allen–Feldman diffusivities of our DFT code, with the cells pooled. A participation ratio is 1 where all atoms share a mode's energy equally.", "known_error": "They weren't checked against measurements. In four cells of various glasses, VASP's wavenumbers agreed within about 5 cm⁻¹ (root mean square). So small a cell describes the lowest band poorly, and overstates a localised mode's participation ratio.", "columns": ["per cent of the modes", "their mean diffusivity in mm²/s", "per cent of the conductivity at 300 K", "their mean participation ratio at Γ", "per cent of the infrared intensity at Γ, by the Born charges of cell 4"], "by_wavenumber_per_cm": {"0 to 100": [2.9, 1.741, 16.2, 0.26, 0.5], "100 to 200": [19.3, 0.604, 35.9, 0.45, 1.3], "200 to 300": [16.2, 0.523, 24.3, 0.47, 2.1], "300 to 400": [18.7, 0.335, 16.2, 0.44, 4.8], "400 to 500": [18.8, 0.144, 6.1, 0.32, 4.3], "500 to 600": [7.1, 0.059, 0.8, 0.16, 6.3], "600 to 700": [4.4, 0.025, 0.2, 0.08, 12.4], "700 to 800": [5.6, 0.029, 0.2, 0.07, 27.3], "800 to 900": [4.5, 0.025, 0.1, 0.07, 34.7], "900 to 1000": [2.0, 0.017, 0.0, 0.05, 5.4], "1000 to 1100": [0.2, 0.0, 0.0, 0.02, 0.8], "1100 to 1200": [0.2, 0.006, 0.0, 0.03, 0.0], "1400 to 1500": [0.1, 0.0, 0.0, 0.02, 0.0]}}, "run_times": ["r²SCAN+rVV10 relaxation, perturbation theory and Allen–Feldman sums in our DFT code, 5 runs (97 to 103 atoms): 502 to 695 s each on 16 vCPUs (AMD EPYC).", "r²SCAN+rVV10 relaxation, perturbation theory with a field and Allen–Feldman sums in our DFT code (103 atoms): 936 s on 16 vCPUs (AMD EPYC)."]}